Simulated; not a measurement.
{"reaction": "[Al(H₂O)₆]³⁺ + C₄H₄O₆²⁻ ⇌ [Al(C₄H₄O₆)(H₂O)₄]⁺ + 2 H₂O", "what": "Binding of C₄H₄O₆²⁻, to give Al(III) with 1 × L-tartrate, at a net charge of +1", "ligand": {"name": "L-tartrate", "as_a_neutral_molecule": "C₄H₆O₆", "SMILES_without_its_movable_protons,_and_with_its_donors_numbered": "[O-:2]C(=[O:3])[C@H]([O-:1])[C@@H]([O-:6])C([O-:4])=[O:5]"}, "about": "An equilibrium in water at 25 °C and infinite dilution, of the sort that decides what wet etches, cleans and polishes dissolve and keep in solution. A complex here has one central atom, and is given in its lowest form found, with whatever number of bound waters that has. Ions and ligands are crossed to fill series, so many of these species would really precipitate, polymerise or react further, or form too slowly to be seen, and none of that is considered.", "series": ["Binding of C₄H₄O₆²⁻, to give M(III) with 1 × L-tartrate, at a net charge of +1", "Binding of L, with a charge of −2, to give Al(III) with 1 × L, at a net charge of +1", "Binding of C₄H₄O₆²⁻, to give Al(III) with n × L-tartrate, at a net charge of +3 − 2n"], "method": {"solvent": "There are two models of the water, both inside a continuum. The fuller one gives each solute 12 explicit outer waters, beyond any that are bound to its centre. The other has no outer waters. The continuum has no hydrogen bonds, and hydrates small or highly charged ions too weakly, so without outer waters a reaction that neutralises charge is often too favourable by many powers of ten.", "structures": "The learned potential OrbMol-v2, with a cheap continuum and corrections from DFT, searched the number of bound waters, the donors, the protons' places, the shape and the conformation. The lowest forms were then relaxed in B3LYP-D4 by PySCF, in C-PCM water with SMD's radii, with def2-SVP on H to F, def2-TZVP on heavier atoms (less the main groups' f functions), and diffuse functions on N, chalcogens and halogens. They were ranked by their free energy in ωB97M-V, the main method, less 8 kJ/mol for each bound water, which is our estimate of its gain from outer waters. The lowest was given outer waters, as were any close second and any likely form with one or two more bound waters, which may last only among outer ones. The lowest of those was then taken, by that method and the potential's vibrations, or by DFT's own where those were in doubt. It's used in every method. The model with no outer waters uses the form from which that cluster was begun, which needn't be its own lowest. Except under its clusters, a species is described below as it is with no outer waters.", "outer_waters": "The learned potential searched about 250 arrangements of the outer waters on that form, and B3LYP-D4 relaxed the whole of the likeliest cluster in which the solute keeps its protons and ligands. Its vibrations are from one-sided differences of DFT's forces, less the potential's estimate of their anharmonic error. A solute X has the chemical potential of X(H₂O)₁₂, less that of (H₂O)₁₂ at a twelfth of the liquid's concentration. One minimum so stands for the liquid's many arrangements. Bound waters may come off as it relaxes, which leaves more than 12 outer ones, and those further ones are subtracted at water's own chemical potential. The solute's conformation isn't searched again among the waters, so it may keep an inner hydrogen bond that they would really open. A free ligand, or an ion with only water's ligands, usually has the mean of two or three independent searches. Any CCSD(T) value with outer waters is ωB97M-V's, plus what CCSD(T) changes in the reaction without them, in which each proton is for this counted as H₃O⁺ less H₂O. There is none if a species has another form among the waters.", "free_energies": "All methods share the terms for nuclear motion: a rigid rotor with B3LYP-D4's unscaled harmonic vibrations, from differences of its forces, with Grimme's free-rotor entropy for modes under about 100 cm⁻¹. Small imaginary wavenumbers, which waters' nearly free turns often give, count as real. The terms include the spin's multiplicity and the symmetry number, which for a complex and its clusters is that of its donors on the nearest ideal polyhedron, halved if it's chiral and its ligand isn't. A linear complex has the whole molecule's, if that is larger. Other forms, conformers and orbital degeneracy aren't counted. Solutes are at 1 mol/L, and water is the pure liquid.", "energies": "Final energies are single points by PySCF, in the def2-TZVPD basis with density fitting, in SMD's continuum of water at 25 °C, with SMD18's radii for Br and I and at least 2 Å for each metal. Elements past Kr have def2's scalar-relativistic core potentials, and there is no other relativity, no spin–orbit coupling and no counterpoise correction. The second continuum is C-PCM, with 1.2 times the van der Waals radii (1.32 Å for H, and at least 2.4 Å for metals) and no surface tensions. The values in a vacuum are on the same structures. There most ions with two or more negative charges don't bind their last electrons, which only the basis holds in. CCSD(T) is a composite estimate of its basis limit in a vacuum, with ωB97M-V's solvation energy added: Hartree–Fock in quadruple zeta, MP2's correlation extrapolated from triple and quadruple zeta (both by PySCF), and Psi4's DLPNO-CCSD(T) less its local MP2 in triple zeta, with its normal cut-offs, but for a tight one on pairs and looser ones on triples. The bases are jun-cc-pV(n+d)Z for H, B to F and Al to Cl, cc-pwCVnZ for the d block, and aug-cc-pwCVnZ less its highest diffuse shell for the heavier p block, with core potentials from Cu on. The d block's outer cores and the heavier p block's d shells are correlated, and other cores are frozen. On 14 small reactions of ours, the local approximation was 0.014 eV (0.6% of their mean size) from canonical CCSD(T) on average, and at most 0.04 eV (3%), and bound every complex a little too weakly.", "water": "With outer waters, a water molecule's chemical potential is the step from (H₂O)₁₂ to (H₂O)₁₃, by the means of about 16 searches of each. Without them, it's that of one molecule in the continuum, at 55.34 mol/L.", "properties": "Charges, spins and Wiberg's bond orders are of ωB97M-V's orbitals in SMD, in intrinsic atomic orbitals that are built on the free atoms' Hartree–Fock orbitals. The frontier levels are that calculation's too, where the lowest empty one is often a diffuse state, and the dipole is about the centre of mass.", "tests": "Of 464 species that were searched again with twice the starts, 13 came out over 14 kJ/mol lower with outer waters, which is 2.5 powers of ten in a constant, and 13 as much higher. The largest fall was 25 kJ/mol. Of 925 searches of outer waters on ions that had several, 1 ended over 25 kJ/mol above their middle one, or the lower of two. Such a stray is left out, but wouldn't be noticed in a complex with a ligand, which nearly always has only one. In 189 reactions with no outer waters, ωB97M-V/def2-QZVPPD was 2.9 kJ/mol from the main method on average (4.2% of their free energies' mean size). In 189 reactions with no outer waters, ωB97M-V by Psi4 was 0.9 kJ/mol from the main method on average (1.3% of their free energies' mean size).", "runs": "The runs below include those on rival forms, whose warnings needn't apply to the forms that are used."}, "results": [{"model": "with 12 outer waters", "equation": "[Al(H₂O)₆]³⁺ + C₄H₄O₆²⁻ ⇌ [Al(C₄H₄O₆)(H₂O)₄]⁺ + 2 H₂O", "known_error": "Against 553 binding constants that were measured, or follow from measured constants, ωB97M-V's values with 12 outer waters were 2.5 powers of ten off on average (50% of their mean size), with a mean error of +1.8. The other methods' average misses were: PBE0-D3(BJ) 3.3, r²SCAN-D4 2.9, CCSD(T) 2.5 (on 131). Between like-charged cases that differ only in the ion or the ligand, the 2741 changes were off by 67% of their measured mean size, and 92% of the 1754 of a power of ten or more had the right sign. Within one oxidation state, the 2708 changes were off by 67% of their measured mean size, and 92% of the 1736 of a power of ten or more had the right sign. The check of ωB97M-V, whose marks were 2 powers of ten, 50% and 85%, was missed. For the 80 with a ligand that we class, like this one, as binding by three or more donors, the mean error was +6.2, with a standard deviation of 4.0. For the 22 with this case's charges, the mean error was +1.6, with a standard deviation of 1.7. For the 10 with this ion, the mean error was +3.8, with a standard deviation of 4.7. For the 13 with this ligand, the mean error was +1.7, with a standard deviation of 2.1.", "scatter": "Independent searches of one solute's outer waters scatter by about 6 kJ/mol, which here is a standard deviation of about 1.3 in the value.", "log₁₀ K of binding": {"ωB97M-V": 7.0, "PBE0-D3(BJ)": 8.5, "r²SCAN-D4": 7.2, "CCSD(T)": 8.2}, "agreement": "The 4 methods agree in sign, and span 1.5, or 21% of ωB97M-V's value. They share the structures and the model of the water, whose errors aren't in that spread."}, {"model": "with no outer waters", "equation": "[Al(H₂O)₆]³⁺ + C₄H₄O₆²⁻ ⇌ [Al(C₄H₄O₆)(H₂O)₄]⁺ + 2 H₂O", "known_error": "Against 553 binding constants that were measured, or follow from measured constants, ωB97M-V's values with no outer waters were 9.3 powers of ten off on average (185% of their mean size), with a mean error of +9.3. The other methods' average misses were: PBE0-D3(BJ) 10.0, r²SCAN-D4 10.1, LC-ωPBE-D3(BJ) 10.4, CCSD(T) 9.1 (on 188). Between like-charged cases that differ only in the ion or the ligand, the 2741 changes were off by 121% of their measured mean size, and 93% of the 1754 of a power of ten or more had the right sign. Within one oxidation state, the 2708 changes were off by 120% of their measured mean size, and 93% of the 1736 of a power of ten or more had the right sign. The check of ωB97M-V, whose marks were 2 powers of ten, 50% and 85%, was missed. For the 80 with a ligand that we class, like this one, as binding by three or more donors, the mean error was +16.8, with a standard deviation of 9.9. For the 22 with this case's charges, the mean error was +14.4, with a standard deviation of 6.3. For the 10 with this ion, the mean error was +20.4, with a standard deviation of 11.9. For the 13 with this ligand, the mean error was +6.7, with a standard deviation of 3.4.", "log₁₀ K of binding": {"ωB97M-V": 19.7, "PBE0-D3(BJ)": 20.3, "r²SCAN-D4": 19.5, "LC-ωPBE-D3(BJ)": 20.3, "CCSD(T)": 20.8}, "agreement": "The 5 methods agree in sign, and span 1.3, or 7% of ωB97M-V's value. They share the structures and the model of the water, whose errors aren't in that spread.", "in_another_continuum": {"ωB97M-V in C-PCM": 31.7}}], "free_energy's_parts_kJ_per_mol": {"ωB97M-V energy in a vacuum": -2319.3, "ωB97M-V SMD solvation": 2220.3, "B3LYP-D4 nuclear motion, with spin and symmetry": -13.2, "total with no outer waters": -112.2, "ωB97M-V change to the model with outer waters": 72.2, "total with 12 outer waters": -40.0}, "species": [{"species": "[Al(H₂O)₆]³⁺", "spin": "singlet", "coordination_number": 6, "shape": "octahedral", "bonds_to_the_centre": [{"donor": "H₂O", "B3LYP-D4_lengths_Å": [1.901, 1.901, 1.902, 1.902, 1.902, 1.903], "ωB97M-V_bond_orders": [0.38, 0.38, 0.38, 0.38, 0.37, 0.38]}], "ωB97M-V_charges_e": {"Al": 1.6, "H₂O, on average": 0.23}, "most_positive_proton": {"on": "O", "ωB97M-V_charge_e": 0.462, "B3LYP-D4_bond_length_Å": 0.973}, "ωB97M-V_levels_eV": {"highest filled": -13.354, "lowest empty": 0.156}, "ωB97M-V_dipole_D": 2.11, "ωB97M-V_SMD_solvation_energy_kJ_per_mol": -1971.8, "CCSD_T1_diagnostic": 0.008, "B3LYP-D4_zero_point_energy_kJ_per_mol": 400.5, "B3LYP-D4_symmetric_stretch_of_the_bonds_to_the_centre_cm⁻¹": 475, "symmetry_number": 24, "searched": {"relaxations by the learned potential": 264, "constitutions ranked by DFT": 7, "forms that DFT began to relax": 2}, "its_clusters_with_outer_waters": [{"hydrogen_bonds_given_to_the_outer_waters": 12, "hydrogen_bonds_taken_from_them": 1, "ωB97M-V_charge_on_them_e": 1.05, "B3LYP-D4_bonds_to_the_centre_Å": {"H₂O": [1.897, 1.899, 1.904, 1.906, 1.91, 1.936]}, "ωB97M-V_chemical_potential_less_that_with_no_outer_waters_kJ_per_mol": -100.9}, {"hydrogen_bonds_given_to_the_outer_waters": 12, "hydrogen_bonds_taken_from_them": 1, "ωB97M-V_charge_on_them_e": 1.06, "B3LYP-D4_bonds_to_the_centre_Å": {"H₂O": [1.897, 1.903, 1.908, 1.912, 1.913, 1.917]}, "ωB97M-V_chemical_potential_less_that_with_no_outer_waters_kJ_per_mol": -102.1}, {"hydrogen_bonds_given_to_the_outer_waters": 12, "hydrogen_bonds_taken_from_them": 1, "ωB97M-V_charge_on_them_e": 1.04, "B3LYP-D4_bonds_to_the_centre_Å": {"H₂O": [1.903, 1.906, 1.907, 1.907, 1.916, 1.925]}, "ωB97M-V_chemical_potential_less_that_with_no_outer_waters_kJ_per_mol": -100.4}]}, {"species": "C₄H₄O₆²⁻", "spin": "singlet", "the_ligands'_movable_protons_are_on": {"alcohol O": 2}, "most_positive_proton": {"on": "O", "ωB97M-V_charge_e": 0.388, "B3LYP-D4_bond_length_Å": 0.979}, "ωB97M-V_most_negative_donor's_charge_e": -0.76, "ωB97M-V_levels_eV": {"highest filled": -9.441, "lowest empty": 1.04}, "ωB97M-V_dipole_D": 1.06, "ωB97M-V_SMD_solvation_energy_kJ_per_mol": -818.2, "CCSD_T1_diagnostic": 0.0165, "B3LYP-D4_zero_point_energy_kJ_per_mol": 233.3, "symmetry_number": 2, "searched": {"relaxations by the learned potential": 220, "constitutions ranked by DFT": 2, "forms that DFT began to relax": 2}, "its_clusters_with_outer_waters": [{"hydrogen_bonds_given_to_the_outer_waters": 0, "hydrogen_bonds_taken_from_them": 10, "ωB97M-V_charge_on_them_e": -0.6, "ωB97M-V_chemical_potential_less_that_with_no_outer_waters_kJ_per_mol": -13.2}, {"hydrogen_bonds_given_to_the_outer_waters": 0, "hydrogen_bonds_taken_from_them": 9, "ωB97M-V_charge_on_them_e": -0.59, "ωB97M-V_chemical_potential_less_that_with_no_outer_waters_kJ_per_mol": -13.2}, {"hydrogen_bonds_given_to_the_outer_waters": 0, "hydrogen_bonds_taken_from_them": 9, "ωB97M-V_charge_on_them_e": -0.6, "ωB97M-V_chemical_potential_less_that_with_no_outer_waters_kJ_per_mol": -10.6}]}, {"species": "[Al(C₄H₄O₆)(H₂O)₄]⁺", "spin": "singlet", "coordination_number": 6, "shape": "octahedral", "opposite_each_other": ["H₂O and H₂O", "H₂O and alcohol O of C₄H₄O₆", "H₂O and carboxyl O of C₄H₄O₆"], "bonds_to_the_centre": [{"donor": "alcohol O of C₄H₄O₆", "B3LYP-D4_lengths_Å": [1.815], "ωB97M-V_bond_orders": [0.48]}, {"donor": "carboxyl O of C₄H₄O₆", "B3LYP-D4_lengths_Å": [1.874], "ωB97M-V_bond_orders": [0.42]}, {"donor": "H₂O", "B3LYP-D4_lengths_Å": [1.925, 1.931, 1.948, 1.953], "ωB97M-V_bond_orders": [0.36, 0.35, 0.35, 0.34]}], "ωB97M-V_charges_e": {"Al": 1.5, "C₄H₄O₆": -1.3, "H₂O, on average": 0.2}, "the_ligands'_movable_protons_are_on": {"alcohol O": 1, "carboxyl O": 1}, "most_positive_proton": {"on": "O", "ωB97M-V_charge_e": 0.456, "B3LYP-D4_bond_length_Å": 0.972}, "ωB97M-V_levels_eV": {"highest filled": -10.046, "lowest empty": 0.416}, "ωB97M-V_dipole_D": 25.17, "ωB97M-V_SMD_solvation_energy_kJ_per_mol": -508.1, "CCSD_T1_diagnostic": 0.0133, "B3LYP-D4_zero_point_energy_kJ_per_mol": 511.0, "symmetry_number": 1, "searched": {"relaxations by the learned potential": 792, "constitutions ranked by DFT": 88, "forms that DFT began to relax": 12}, "other_forms": [{"form": "[Al(C₄H₄O₆)(H₂O)₃]⁺", "spin": "singlet", "shape": "octahedral", "donors": {"carboxyl O of C₄H₄O₆": 2, "alcohol OH of C₄H₄O₆": 1, "H₂O": 3}, "the_ligands'_movable_protons_are_on": {"alcohol O, bound to the centre": 1, "alcohol O": 1}, "free_energy_above_it_with_no_outer_waters_kJ_per_mol": {"ωB97M-V": 3.9, "PBE0-D3(BJ)": 8.0, "r²SCAN-D4": 10.8, "LC-ωPBE-D3(BJ)": 2.5}}, {"form": "[Al(C₄H₄O₆)(H₂O)₅]⁺", "spin": "singlet", "shape": "octahedral", "donors": {"carboxyl O of C₄H₄O₆": 1, "H₂O": 5}, "the_ligands'_movable_protons_are_on": {"alcohol O": 2}, "free_energy_above_it_with_no_outer_waters_kJ_per_mol": {"ωB97M-V": 19.3, "PBE0-D3(BJ)": 19.6, "r²SCAN-D4": 13.8, "LC-ωPBE-D3(BJ)": 25.6}}], "B3LYP-D4_harmonic_wavenumbers_cm⁻¹": "40 54 68 78 110 119 137 162 176 191 200 209 215 236 241 260 277 294 304 307 329 336 346 353 363 365 392 419 479 484 510 555 614 640 651 673 692 695 718 770 794 836 894 906 928 981 989 1061 1124 1211 1258 1307 1333 1342 1370 1385 1513 1580 1586 1588 1612 1696 1754 2698 3053 3118 3285 3732 3733 3738 3774 3783 3803 3805 3812", "B3LYP-D4_atoms_Å": "Al 0.000 0.000 0.000; O 0.420 1.641 0.801; C -0.486 2.558 0.689; O -0.393 3.699 1.139; C -1.738 2.093 -0.083; O -1.632 0.712 -0.350; C -1.887 2.891 -1.390; O -0.661 2.788 -2.120; C -3.027 2.341 -2.273; O -3.743 3.075 -2.933; O -3.140 1.027 -2.317; H -2.622 2.310 0.542; H -2.108 3.942 -1.163; O -0.364 -1.708 -0.823; O -0.620 -0.770 1.684; O 0.690 0.516 -1.747; O 1.744 -0.647 0.495; H -1.577 -0.883 1.811; H -0.470 -1.746 -1.789; H 0.279 1.362 -2.074; H 2.448 -0.011 0.710; H -0.670 3.385 -2.886; H 2.154 -1.391 0.022; H -0.180 -1.535 2.090; H -1.018 -2.314 -0.434; H 1.650 0.591 -1.871; H -2.522 0.636 -1.598", "forms_compared_with_outer_waters": {"about": "Each is from its own search, and as DFT left it. Their free energies are by ωB97M-V and the learned potential's vibrations, and are unsure by about 10 kJ/mol. ", "forms": [{"form": "[Al(C₄H₄O₆)(H₂O)₄]⁺", "spin": "singlet", "shape": "octahedral", "donors": {"carboxyl O of C₄H₄O₆": 1, "alcohol O of C₄H₄O₆": 1, "H₂O": 4}, "the_ligands'_movable_protons_are_on": {"alcohol O": 1, "carboxyl O": 1}, "free_energy_kJ_per_mol": 0}, {"form": "[Al(C₄H₄O₆)(H₂O)₅]⁺", "spin": "singlet", "shape": "octahedral", "donors": {"carboxyl O of C₄H₄O₆": 1, "H₂O": 5}, "the_ligands'_movable_protons_are_on": {"alcohol O": 2}, "free_energy_kJ_per_mol": 3}]}, "its_clusters_with_outer_waters": [{"hydrogen_bonds_given_to_the_outer_waters": 8, "hydrogen_bonds_taken_from_them": 6, "ωB97M-V_charge_on_them_e": 0.41, "B3LYP-D4_bonds_to_the_centre_Å": {"alcohol O of C₄H₄O₆": [1.834], "carboxyl O of C₄H₄O₆": [1.896], "H₂O": [1.904, 1.924, 1.946, 1.97]}, "ωB97M-V_chemical_potential_less_that_with_no_outer_waters_kJ_per_mol": -59.4}], "the_first_cluster's_B3LYP-D4_atoms_Å": "Al 0.000 0.000 0.000; O -0.009 1.717 0.804; C -0.995 2.465 0.481; O -1.091 3.657 0.824; C -2.064 1.760 -0.372; O -1.691 0.430 -0.566; C -2.250 2.489 -1.718; O -1.061 2.468 -2.489; C -3.369 1.803 -2.503; O -4.509 1.699 -2.100; O -2.999 1.306 -3.682; H -3.018 1.844 0.180; H -2.578 3.523 -1.531; O 0.025 -1.749 -0.753; O -0.676 -0.805 1.667; O 0.739 0.654 -1.677; O 1.794 -0.193 0.669; H -1.205 -1.631 1.519; H -0.130 -1.821 -1.748; H 0.152 1.340 -2.087; H 2.250 0.676 0.851; H -0.760 3.408 -2.675; H 2.423 -0.703 0.078; H 0.010 -1.019 2.361; H -0.584 -2.400 -0.326; H 1.676 0.982 -1.730; H -2.046 1.525 -3.804; O -1.665 5.894 -0.676; H -1.537 5.103 -0.103; H -1.253 6.626 -0.192; O 1.370 -1.201 3.322; H 1.570 -2.121 3.555; H 1.940 -1.000 2.556; O -3.583 -1.423 -0.765; H -2.915 -0.684 -0.677; H -3.564 -1.627 -1.722; O 3.550 -1.257 -1.010; H 3.634 -0.387 -1.460; H 3.141 -1.844 -1.665; O 3.078 2.162 0.926; H 2.528 2.970 1.113; H 3.846 2.216 1.515; O -2.572 0.914 2.934; H -2.933 0.369 3.648; H -1.916 0.335 2.494; O 3.312 1.423 -1.688; H 3.666 2.067 -2.319; H 3.366 1.837 -0.792; O -3.144 -1.595 -3.572; H -3.248 -0.651 -3.795; H -3.637 -2.081 -4.251; O -1.937 -2.941 0.661; H -2.232 -3.808 0.973; H -2.680 -2.528 0.135; O -0.438 -2.003 -3.316; H -1.407 -1.871 -3.461; H -0.010 -1.284 -3.806; O 1.556 4.371 1.429; H 0.606 4.174 1.252; H 1.769 5.122 0.854; O -0.392 4.980 -2.893; H -0.800 5.409 -2.095; H 0.562 5.129 -2.804"}], "run_times": ["a search by a learned potential (OrbMol-v2, with a cheap continuum), with single points by B3LYP-D4 in C-PCM water in PySCF, 2 runs (3 to 22 atoms): 18 to 154 s each on 8 vCPUs (AMD EPYC).", "relaxation of the likeliest forms by B3LYP-D4 in C-PCM water, in PySCF, 3 runs (14 to 27 atoms): 77 to 181 s each on 8 vCPUs (AMD EPYC).", "a search by a learned potential (OrbMol-v2, with a cheap continuum), with single points and forces by B3LYP-D4 in C-PCM water in PySCF (22 atoms): 209 s on 8 vCPUs (AMD EPYC).", "relaxation of the likeliest forms by B3LYP-D4 in C-PCM water, in PySCF (3 atoms): 17 s on 4 vCPUs (AMD EPYC).", "vibrations by B3LYP-D4 in C-PCM water, in PySCF (3 atoms): 5 s on 4 vCPUs (AMD EPYC).", "def2-TZVPD single points in PySCF, in four functionals in SMD water, and in ωB97M-V also in C-PCM and a vacuum, 5 runs (3 to 24 atoms): 11 to 1,039 s each on 4 vCPUs (AMD EPYC, Intel Xeon).", "vibrations by B3LYP-D4 in C-PCM water, in PySCF, 5 runs (14 to 30 atoms): 124 to 1,465 s each on 16 vCPUs (AMD EPYC, Intel Xeon).", "a search of outer waters by a learned potential (OrbMol-v2, with a cheap continuum), 8 runs (50 to 66 atoms): 811 to 1,474 s each on 32 vCPUs (AMD EPYC, Intel Xeon).", "relaxation with outer waters by B3LYP-D4 in C-PCM water, in PySCF, 6 runs (50 to 55 atoms): 886 to 1,426 s each on 16 vCPUs (AMD EPYC).", "vibrations with outer waters by B3LYP-D4 in C-PCM water, in PySCF, 16 runs (50 to 63 atoms): 1,319 to 3,587 s each on 32 vCPUs (AMD EPYC).", "def2-TZVPD single points in PySCF, in three functionals in SMD water, 6 runs (50 to 55 atoms): 827 to 2,255 s each on 16 vCPUs (AMD EPYC, Intel Xeon).", "a search by a learned potential (OrbMol-v2, with a cheap continuum), with single points by B3LYP-D4 in C-PCM water in PySCF, 2 runs (14 to 30 atoms): 129 to 610 s each on 16 vCPUs (AMD EPYC).", "relaxation of the likeliest forms by B3LYP-D4 in C-PCM water, in PySCF, 2 runs (30 atoms): 333 to 798 s each on 16 vCPUs (AMD EPYC, Intel Xeon).", "a search by a learned potential (OrbMol-v2, with a cheap continuum), with single points and forces by B3LYP-D4 in C-PCM water in PySCF, 2 runs (30 atoms): 778 to 1,197 s each on 16 vCPUs (Intel Xeon).", "def2-TZVPD single points in PySCF, in four functionals in SMD water, and in ωB97M-V also in C-PCM and a vacuum, 6 runs (27 to 30 atoms): 626 to 1,391 s each on 8 vCPUs (AMD EPYC, Intel Xeon).", "relaxation with outer waters by B3LYP-D4 in C-PCM water, in PySCF, 2 runs (63 to 66 atoms): 632 to 1,136 s each on 32 vCPUs (AMD EPYC).", "def2-TZVPD single points in PySCF, in three functionals in SMD water, 2 runs (63 to 66 atoms): 1,137 to 1,394 s each on 32 vCPUs (AMD EPYC, Intel Xeon)."]}